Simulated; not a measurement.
{"formula": "Mg2ZrCo9", "space_group": "R-3m", "property": "orbital make-up of the electronic states", "method": {"name": "r²SCAN, with Löwdin's projections of the states", "program": "our DFT code", "known_error": "In our tests on 61 crystals, our DFT code and VASP agreed within 0.05 eV on a centre and 1 point on a share nine times in ten, but another choice of orbitals often changes a share by 10 to 60% of itself, and typically moves a centre by 0.1 eV, or by 0.3 for an early metal's d and 0.7 for a metal's p."}, "notes": ["Our DFT code projects the states on free atoms' orbitals, made orthogonal by Löwdin's method, and our own script averages over energy, so counts and shares are approximate.", "A shell's centre is the mean energy of the middle 80% of its filled states, over all its element's atoms, and its marks are the means around their 10% and 90% points. Its count includes its share of the bonds, so a formally empty shell has one too.", "Energies are from the Fermi level, and states are counted down to −12 eV, or −17 for Zr 4d. A shell may have gaps between its marks, so its centre is a mean and needn't be a level. Weight in a distant band can pull a mark far out, and the centre too.", "Densities of states are of both spins, and are converged to about 5%, except beside narrow peaks and in dips. Those at the Fermi level are averaged over about 0.1 eV, so beside a steep edge they take in its tail.", "The rest of the states lies in shells that aren't named, such as most elements' outer s, or in no orbital, as between the atoms. Most metals' empty p shells aren't projected on, so their neighbours' counts and shares take in part of that weight.", "The remaining notes are on the crystal's structure and ground state.", "r²SCAN puts the magnetic metals Cr, Fe and Co too low in energy beside many of their compounds, so one that has been made can seem unstable, most of all where that element is among its competing phases.", "r²SCAN can give a metal moments that are too large, or that the real one lacks, and can choose the wrong order."], "values": {"filled_shells": {"Zr 4d": {"electrons_per_atom": 3.2, "centre_eV": -2.7, "lower_mark_eV": -5.1, "upper_mark_eV": -0.4}, "Co 3d": {"electrons_per_atom": 7.8, "centre_eV": -2.77, "lower_mark_eV": -4.6, "upper_mark_eV": -0.9}}, "states_at_the_fermi_level_per_eV_per_atom": 0.91, "mean_states_per_eV_per_atom_in_ranges_from_the_fermi_level": {"−1.5 to 0 eV": 0.83, "−0.3 to 0 eV": 0.88, "0 to 0.3 eV": 0.81, "0 to 1.5 eV": 1.0}, "shares_at_the_fermi_level_percent": {"Co 3d": 76, "Zr 4d": 9, "the rest": 15}, "states_at_the_fermi_level_per_eV_per_atom_of_its_element": {"Zr 4d": 0.97, "Co 3d": 0.92}}, "structure": {"cell": {"a": 4.807, "c": 23.432}, "sites": [["Mg", "6c", 0, 0, 0.1443], ["Zr", "3a", 0, 0, 0], ["Co", "3b", 0, 0, 0.5], ["Co", "6c", 0, 0, 0.3339], ["Co", "18h", 0.1651, 0.8349, 0.2497]], "relaxed_in": "r²SCAN", "starting_structure": "a calculated one from the Alexandria database"}, "ground_state": {"method": "r²SCAN", "program": "our DFT code", "energy_above_hull_meV_per_atom": 40, "magnetic_order": "ferromagnetic"}, "notes_on_the_results": {"notes": ["Within 1.5 eV of the Fermi level the density of states, per eV and atom and averaged over about 0.1 eV, is highest (1.34) at +0.85 eV. It stays above half of that from −0.47 to +1.38 eV. Within 1.5 eV of the Fermi level it is lowest (0.49) at the upper end of that range."]}, "run_times": {"this_property": ["Our DFT code, r²SCAN single point with density of states (12 atoms, 9×9×9 k-mesh, 16×16×16 k-mesh for the density of states, spin-polarised): 1.9 min on 16 vCPUs (AMD EPYC)."]}}